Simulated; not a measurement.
{"formula": "ScMoB3", "space_group": "Cmcm", "property": "plasma frequency and Fermi velocity", "method": {"name": "r²SCAN", "program": "The DFT code and BoltzTraP2 26.3.1", "known_error": "In our tests on 28 metals, its plasma frequencies missed the measured ones by 13% in the median and were mostly too high, most of all in the magnets Fe and FeSn, at 1.7 and 2.6 times the measured."}, "notes": ["BoltzTraP2 interpolated the bands from 13059 irreducible k-points. The sums over the Fermi surface are at 300 K, without spin–orbit coupling. The plasma frequency is Drude's, unscreened. All electrons are taken to have one mean free path λ, which isn't calculated. Correlations that make electrons heavier are left out."], "values": {"plasma_frequency_eV": 3.52, "rms_fermi_velocity_1e5_m_per_s": 5.18, "resistivity_times_mean_free_path_1e-16_ohm_m2": 21.4, "lowest_plasma_frequency_eV": 2.98, "highest_plasma_frequency_eV": 4.03, "resistivity_times_mean_free_path_along_best_axis_1e-16_ohm_m2": 16.9, "resistivity_times_mean_free_path_along_worst_axis_1e-16_ohm_m2": 29.7}, "structure": {"cell": {"a": 3.324, "b": 19.254, "c": 3.108}, "sites": [["Sc", "4c", 0, 0.0712, 0.25], ["Mo", "4c", 0, 0.794, 0.25], ["B", "4c", 0, 0.382, 0.25], ["B", "4c", 0, 0.4766, 0.25], ["B", "4c", 0, 0.6674, 0.25]], "relaxed_in": "r²SCAN", "starting_structure": "a calculated one from the Open Quantum Materials Database"}, "ground_state": {"method": "r²SCAN", "program": "dft", "energy_above_hull_meV_per_atom": 40, "magnetic_order": "none"}, "notes_on_the_results": {"notes": ["The plasma frequency is 4.03 eV along c, 3.47 along a and 2.98 along b, with a root mean square of 3.52. On their own k-mesh, these sums have 0.18 states per eV and atom at the Fermi level.", "The resistivity times λ is 16.9 × 10⁻¹⁶ Ω m² along c, 21.3 along a and 29.7 along b, with a harmonic mean of 21.4."]}, "run_times": {"this_property": ["r²SCAN single point with band energies (10 atoms, 440 k-points, bands at 144 k-points): 18 s on 4 vCPUs (AMD EPYC).", "r²SCAN single point with band energies, 18 runs (10 atoms, 440 k-points): from 9 s (bands at 320 k-points) to 27 s (bands at 2,128 k-points) on 16 vCPUs (AMD EPYC), summing to 5.1 min.", "BoltzTraP2, band interpolation and Boltzmann transport, 4 runs (10 atoms, 4 bands): from 5 s (144 irreducible k-points) to 40 s (2,405 irreducible k-points) on 4 vCPUs (AMD EPYC), summing to 60 s.", "BoltzTraP2, band interpolation and Boltzmann transport, 2 runs (10 atoms, 4 bands): 2.0 min (6,384 irreducible k-points) and 12 min (13,059 irreducible k-points) on 32 vCPUs (Intel Xeon).", "Together these used 8.9 vCPU-hours."]}}